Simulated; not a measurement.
{"property": "XPS core-level shifts at a defect", "host": "4H-SiC", "formula": "SiC", "space_group": "P6_3mc", "defect": "Cl on a site of C", "symbol": "Cl_C(+1)", "charge": 1, "series": ["Core-level shifts of Cl in 4H-SiC", "Core-level shifts of the host's atoms around a guest on a site of C in 4H-SiC"], "method": "Every value is calculated by DFT, and not measured, in the plane-wave PAW program VASP 6.6.1. The cell has 160 sites, on a lattice from r²SCAN in our DFT code, with one mean-value k-point, a cutoff of 410 eV and the PAW files C, Cl_GW and Si_GW. The start is the lowest state of this charge in an earlier search of many sites, shapes and spins, in r²SCAN and HSE06. Its relaxation is in the meta-GGA r²SCAN, as a closed shell. That state's bonds, charges and core levels are used to choose at most three atoms, within 5.5 Å of the defect. On that structure, r²SCAN, the screened hybrid HSE06 and the GGA PBEsol give each one's binding energy as the difference of two total energies (ΔSCF), without and with a whole core hole. Its electron leaves the cell, the valence electrons relax, and the atoms and the other core electrons are held. The hole has no spin, and there is no spin–orbit coupling. Such an energy holds a constant of the PAW file, so only its shift is given, from a reference in the same supercell. Our own code aligns each cell with the perfect one by its far atoms' core levels, and takes out the potential of a charged defect's images, as Kumagai and Oba's point charges (Phys. Rev. B 89, 195205) in the crystal's calculated static permittivity. Bader charges are from critic2, with the smooth valence density summed in the whole density's basins, so they can differ from all-electron ones. The warm-ups start from neutral atoms' density, which in a charged cell draws a harmless warning from VASP's mixer (BRMIX).", "definitions": "A positive shift is to a higher binding energy. It's that between two peaks of one sample, with one Fermi level, in the limit of few defects. A defect that moves the Fermi level also moves all the peaks together, which isn't counted. A charged defect's own potential is counted, with no screening by free carriers or by a nearby defect of the other sign. The initial-state part is from the Kohn–Sham core level in the ground state, and the screening part is the rest, which is negative where the electrons screen the hole better than at the reference. The final state is the one that an SCF with a closed shell reached, and there are no satellites, widths or intensities. Few atoms lie beside a dilute defect, so a shift doesn't show that its peak could be seen. A small v is a vacancy.", "lab_check": "This method missed its lab check, whose mark was a mean miss of 25%. On 36 shifts of a host's atom with one or two known bonds changed, r²SCAN's mean miss was 0.63 eV, or 56% of the measured shifts' mean size (59% in HSE06 and 52% in PBEsol). Of the 34 that were measured at 0.3 eV or more, it gave 33 the right sign and 1 almost no shift, but it gave the smaller shift of Si–H in silicon the wrong sign. All are lines of O, C, Si, Ge or As, so no metal's line was checked, and none was measured at a lone defect in a bulk crystal. They are of the same bond at a surface, at an interface or in a film, where its strain, screening and charge differ. Our shift was too large in 13 of the 14 where our defect was charged (mostly O–H), and too small in 15 of the 22 where it was neutral. On 6 shifts between two forms of a guest, mostly in heavily doped or implanted samples, r²SCAN's mean miss was 2.55 eV (89%), with every sign right. Most of that miss is from two shifts in SiO₂ between forms of opposite charge, which it made about 2.5 times too large.", "known_error": "In our tests in r²SCAN, a cell about twice as large moved 35 shifts at 16 charged defects by a mean 0.02 eV (1.5% of their mean size) and at most 0.08, and 12 shifts at 6 neutral ones by a mean 0.04 eV (6%) and at most 0.15, at a deep defect in silicon. A cutoff of 600 eV with harder PAW files for the light elements moved 20 shifts by a mean 0.01 eV (0.7%). Like atoms' core levels in the perfect cells differ by up to 0.04 eV, and mostly by under 0.01, so a shift of under 0.1 eV means little. Searching 61 defects again, with three times the random moves, found a lower state at 7 of their 183 stable charges (4%).", "notes": ["In the search for starts, another spin was too close to this closed shell to tell which is lower.", "In our tests on a few gas molecules, the frozen core of this PAW file for Si made Si 2p shifts about 10% larger than all-electron ΔSCF's in PySCF with bonds to F or Cl, and about 20% with bonds to O."], "lines": [{"line": "Cl 2p", "atom": "Cl1", "which": "the defect's own Cl", "neighbours_in_r²SCAN": "4 Si at 2.25 to 2.62 Å", "Bader_charge_in_r²SCAN_e": -0.91, "against": "the line of Cl_C(+3) in the same crystal", "shift_eV": {"r²SCAN": -1.14, "HSE06": -1.15, "PBEsol": -1.12}, "agreement_between_methods": "The three methods agree on the sign. They span 0.03 eV, or 3% of their mean size.", "parts_in_r²SCAN_eV": {"initial_state": -1.17, "screening": 0.03}, "alignment_and_images_included_in_r²SCAN_eV": -0.63, "reference_sites_in_r²SCAN": [{"neighbours": "4 Si at 2.28 to 2.38 Å", "Bader_charge_e": -0.92}]}, {"line": "Si 2p", "atom": "Si5", "which": "the Si whose bonds the defect changes most, or one of several such, which is on or near a site of its own, 2.6 Å from the nearest part of the defect", "neighbours_in_r²SCAN": "3 C at 1.84 to 1.85 Å and 3 Si at 2.48 to 2.50 Å", "Bader_charge_in_r²SCAN_e": 1.96, "against": "the line of Si on the same kind of site in the perfect crystal", "shift_eV": {"r²SCAN": -0.87, "HSE06": -0.95, "PBEsol": -0.69}, "shift_from_the_mean_line_of_all_its_sites_eV": {"r²SCAN": -0.89, "HSE06": -0.97, "PBEsol": -0.71}, "agreement_between_methods": "The three methods agree on the sign. They span 0.26 eV, or 31% of their mean size.", "parts_in_r²SCAN_eV": {"initial_state": -0.34, "screening": -0.53}, "alignment_and_images_included_in_r²SCAN_eV": 0.42, "reference_sites_in_r²SCAN": [{"is_this_atom's": true, "share": 0.5, "neighbours": "4 C at 1.88 to 1.89 Å", "Bader_charge_e": 2.74, "shift_from_the_mean_eV": -0.02}, {"share": 0.5, "neighbours": "4 C at 1.89 to 1.90 Å", "Bader_charge_e": 2.73, "shift_from_the_mean_eV": 0.02}]}, {"line": "C 1s", "atom": "C15", "which": "of the C at and around the defect, the one with the largest initial-state shift, which is on or near a site of its own, 3.1 Å from the nearest part of the defect", "neighbours_in_r²SCAN": "4 Si at 1.82 to 1.91 Å", "Bader_charge_in_r²SCAN_e": -2.73, "against": "the line of C on the same kind of site in the perfect crystal", "shift_eV": {"r²SCAN": 0.76, "HSE06": 0.78, "PBEsol": 0.7}, "shift_from_the_mean_line_of_all_its_sites_eV": {"r²SCAN": 0.73, "HSE06": 0.75, "PBEsol": 0.67}, "agreement_between_methods": "The three methods agree on the sign. They span 0.08 eV, or 11% of their mean size.", "parts_in_r²SCAN_eV": {"initial_state": 0.8, "screening": -0.04}, "alignment_and_images_included_in_r²SCAN_eV": 0.42, "reference_sites_in_r²SCAN": [{"is_this_atom's": true, "share": 0.5, "neighbours": "4 Si at 1.88 to 1.90 Å", "Bader_charge_e": -2.73, "shift_from_the_mean_eV": -0.03}, {"share": 0.5, "neighbours": "4 Si at 1.89 Å", "Bader_charge_e": -2.73, "shift_from_the_mean_eV": 0.03}]}], "structure_in_r²SCAN": {"shape": "One Cl lies on a 4-fold site of C, with 4 Si at 2.25 to 2.62 Å. Of the host's other atoms, these have drawn together: Si–Si from 3.08 to 2.48 Å, Si–Si from 3.08 to 2.48 Å and Si–Si from 3.08 to 2.50 Å. The site of C that holds Cl is of kind 1 of 2, which has 4 Si at 1.88 to 1.90 Å in the perfect crystal.", "largest_force_eV_per_Å": 0.02, "triplet_above_the_closed_shell_at_this_structure_and_k_point_eV": 0.7, "nearest_and_most_shifted_atoms": {"columns": "atom, x, y and z (Å from the defect's middle), Bader charge (e), and initial-state shift (eV; C 1s, Cl 2p and Si 2p) from its own site in the perfect crystal, or for one of the defect's own atoms from its reference", "rows": ["Cl1 0.000 0.000 0.000 -0.91 -1.17", "Si2 -0.002 -0.011 -2.245 +2.71 +1.38", "Si3 -1.837 -1.072 0.737 +2.71 +1.33", "Si4 1.844 -1.080 0.744 +2.69 +1.27", "Si5 -0.003 2.465 0.880 +1.96 -0.34", "C6 -1.595 2.659 -0.038 -2.79 +0.33", "C7 0.000 1.733 2.573 -2.80 +0.29", "C8 3.103 -0.009 -0.009 -2.73 +0.74", "C9 1.589 2.665 -0.035 -2.78 +0.33", "C10 1.551 -0.908 2.532 -2.75 +0.70", "C11 -1.558 -0.912 2.527 -2.74 +0.75", "C12 -3.110 -0.015 -0.009 -2.73 +0.76", "C13 1.547 -2.706 -0.011 -2.74 +0.75", "C14 -0.004 1.782 -2.559 -2.72 +0.70", "C15 -1.555 -2.709 -0.009 -2.73 +0.80", "C16 -1.558 -0.908 -2.554 -2.73 +0.79", "C17 1.552 -0.909 -2.558 -2.73 +0.79"]}, "references": {"Cl_C(+3)": "One Cl lies on a 4-fold site of C, with 4 Si at 2.28 to 2.38 Å. The site of C that holds Cl is of kind 2 of 2, which has 4 Si at 1.89 Å in the perfect crystal."}, "primitive_cell_Å": ["3.0779 0.0000 0.0000", "-1.5390 2.6655 0.0000", "0.0000 0.0000 10.0772"], "supercell_matrix": [[0, 4, 0], [2, -1, -1], [-5, -2, 0]], "nearest_image_Å": 12.3}, "run_times": ["r²SCAN relaxation in VASP, with core levels and a triplet's single point, 2 runs (160 atoms): 345 to 458 s each on 16 vCPUs (AMD EPYC).", "r²SCAN relaxation of the perfect cell in VASP, with core levels and Bader charges (160 atoms): 369 s on 16 vCPUs (AMD EPYC).", "r²SCAN single point in VASP, and its Bader charges in critic2, 3 runs (160 atoms): 228 to 381 s each on 16 vCPUs (AMD EPYC).", "r²SCAN single points without a core hole and with each, in VASP, from a semilocal warm-up, 4 runs (160 atoms): 379 to 752 s each on 16 vCPUs (AMD EPYC).", "HSE06 single point without a core hole, in VASP, from a semilocal warm-up, 3 runs (160 atoms): 651 to 748 s each on 16 vCPUs (AMD EPYC).", "HSE06 single point with a core hole, in VASP, from a semilocal warm-up, 8 runs (160 atoms): 397 to 755 s each on 16 vCPUs (AMD EPYC, Intel Xeon).", "PBEsol single points without a core hole and with each, in VASP, from a semilocal warm-up, 4 runs (160 atoms): 153 to 374 s each on 16 vCPUs (AMD EPYC).", "PBEsol single point without a core hole, in VASP, from a semilocal warm-up (160 atoms): 72 s on 16 vCPUs (AMD EPYC)."]}